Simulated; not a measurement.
{"material": "Ni(111) on In₂O₃(01−12) (corundum structure)", "family": "metal films on oxides and halides", "design": {"metal": "Ni(111)", "substrate": "rh-In2O3(01-12)"}, "interface": "Ni(111) on In₂O₃(01−12) (corundum structure)", "metal_structure": "fcc", "model": "A clean film on a clean face, at 0 K. It is strained to a common cell with at least six of its atoms to a layer, and never to a smaller one or a multiple of that, even where the two lattices match, so it usually meets the face at many different sites. The work of adhesion is the work to part them, or twice the metal's surface energy if that is less. The contact angle follows from it by the Young–Dupré equation.", "method": "r²SCAN+rVV10 with PAW at 450 eV, in the DFT code. The learned potential PET-MAD searched for the face's reconstruction and the film's placing, and DFT relaxed the lowest that it found, with the ceramic's lower half held and the film's outer layers rigid. There is no dipole correction. Each material's crystal and surface energy, and an insulator's band edges, were calculated once beforehand, and aren't among this design's timed runs.", "check_against_measurements": {"summary": "The work of adhesion was compared with published wetting, mostly read at second hand (Harding 1970, Ogino 1973, Li 1992, Gladkikh 2015, and others). Nearly all is of liquid drops, whose works were divided by 0.78, the median ratio of the liquids' measured tensions to the calculated surface energies. On 46 pairs, changes were 0.73 J/m² off, against 0.84 for predicting none, but changes of substrate alone were no better than predicting none, and Fe, Co and Ni on silica came out about 1 J/m² too low. So the least change is supported only for a change of metal. A single contact angle, fitted to all pairs, does better, at 0.60. Pairs that reacted in the laboratory were left out, though some are allowed here, such as Ti on MgO. The angle was not scored, and the height and the barrier are unchecked. Three pairs that were found later, on Y₂O₃ and BaTiO₃, were missed by 0.4 to 0.6 J/m², and leave those figures nearly as they are. Only 16 of the listed crystals were compared, so the rest are unchecked, as are films of Sb, Bi and compounds.", "properties": {"work of adhesion": {"bar": "missed, with an error in a change of 0.73 J/m² where at most 0.45 was allowed, and 73% of signs right where 80% were needed", "least_change_taken_as_resolved": "0.8 J/m²"}}, "failed": {"a work of adhesion's change between two substrates": "an error in a change of 0.68 J/m², against a bar of 0.45 and 0.60 for predicting no change"}}, "warnings": ["A barrier below about 1 eV may be no barrier at all, since r²SCAN's Fermi level stops near its own conduction edge, which lies up to 0.8 eV below HSE06's.", "The pair was screened for reactions by a potential with no spin, which can miss this metal's."], "caution": "Some of these results are doubtful; see the notes after them.", "work_of_adhesion_J_per_m2": 2.12, "work_to_part_J_per_m2": 2.12, "work_to_part_before_sides_relax_J_per_m2": 3.1, "work_to_part_by_PET_MAD_J_per_m2": 1.74, "given_back_as_sides_relax_J_per_m2": {"film": 0.13, "ceramic": 0.85}, "contact_angle_degrees": 98, "metal_surface_energy_J_per_m2": 2.47, "ceramic_surface_energy_mean_of_both_faces_J_per_m2": 1.52, "first_layer_above_highest_ceramic_atom_angstrom": 1.32, "first_layer_to_nearest_ceramic_atom": {"Ni–O": {"least_angstrom": 1.94, "mean_angstrom": 2.46, "film_atoms": 23, "film_atoms_near_the_least": 12, "near_means_within_angstrom": 0.35}, "Ni–In": {"least_angstrom": 2.48, "mean_angstrom": 2.78, "film_atoms": 23, "film_atoms_near_the_least": 15, "near_means_within_angstrom": 0.35}}, "in_the_top_angstrom_of_a_cell_of_the_bare_face": "2 O and 2 In", "area_angstrom2": 127.1, "film_principal_strains": [0.0699, -0.0076], "angle_as_laid_between_film_shortest_in_plane_bond_and_face_shortest_repeat_degrees": 22.8, "k_mesh": [3, 2, 1], "electron_barrier_with_HSE06_edges_eV": -0.17, "ceramic_HSE06_gap_on_its_mesh_eV": 2.8, "barrier_range_over_the_middle_atoms_eV": 0.37, "barrier_definition": "The bulk's HSE06 conduction edge, lined up on the electrostatic potential at the slab's middle atoms, less the slab's r²SCAN+rVV10 Fermi level. The range is the span of those atoms' line-ups. That span is between single sites of a thin, relaxed slab, and isn't the mean's error. In 173 test designs the innermost atoms alone moved the mean by at most about 0.25 eV.", "bulk_HSE06_and_r2SCAN_edges_seconds_on_16_CPUs": 55, "structure_relaxed_by_PET_MAD": {"cell_angstrom": [[10.995, 0.0, 0.0], [0.0, 11.556, 0.0], [0.0, 0.0, 29.156]], "elements": ["O", "O", "O", "O", "O", "O", "O", "O", "In", "In", "In", "In", "In", "In", "In", "In", "O", "O", "O", "O", "O", "O", "O", "O", "In", "In", "In", "In", "In", "In", "In", "In", "O", "O", "O", "O", "O", "O", "O", "O", "O", "O", "O", "O", "O", "O", "O", "O", "In", "In", "In", "In", "In", "In", "In", "In", "O", "O", "O", "O", "O", "O", "O", "O", "In", "In", "In", "In", "In", "In", "In", "In", "O", "O", "O", "O", "O", "O", "O", "O", "O", "O", "O", "O", "O", "O", "O", "O", "In", "In", "In", "In", "In", "In", "In", "In", "O", "O", "O", "O", "O", "O", "O", "O", "In", "In", "In", "In", "In", "In", "In", "In", "O", "O", "O", "O", "O", "O", "O", "O", "Ni", "Ni", "Ni", "Ni", "Ni", "Ni", "Ni", "Ni", "Ni", "Ni", "Ni", "Ni", "Ni", "Ni", "Ni", "Ni", "Ni", "Ni", "Ni", "Ni", "Ni", "Ni", "Ni", "Ni", "Ni", "Ni", "Ni", "Ni", "Ni", "Ni", "Ni", "Ni", "Ni", "Ni", "Ni", "Ni", "Ni", "Ni", "Ni", "Ni", "Ni", "Ni", "Ni", "Ni", "Ni", "Ni", "Ni", "Ni", "Ni", "Ni", "Ni", "Ni", "Ni", "Ni", "Ni", "Ni", "Ni", "Ni", "Ni", "Ni", "Ni", "Ni", "Ni", "Ni", "Ni", "Ni", "Ni", "Ni", "Ni", "Ni", "Ni", "Ni", "Ni", "Ni", "Ni", "Ni", "Ni", "Ni", "Ni", "Ni", "Ni", "Ni", "Ni", "Ni", "Ni", "Ni", "Ni", "Ni", "Ni", "Ni", "Ni", "Ni"], "positions_angstrom": [[1.928, 4.714, 5.5], [1.928, 10.492, 5.5], [7.425, 4.714, 5.5], [7.425, 10.492, 5.5], [0.818, 1.825, 5.5], [0.818, 7.603, 5.5], [6.315, 1.825, 5.5], [6.315, 7.603, 5.5], [2.625, 0.891, 5.866], [2.625, 6.669, 5.866], [8.123, 0.891, 5.866], [8.123, 6.669, 5.866], [0.12, 3.78, 5.866], [0.12, 9.558, 5.866], [5.617, 3.78, 5.866], [5.617, 9.558, 5.866], [4.381, 5.388, 6.536], [4.381, 11.166, 6.536], [9.879, 5.388, 6.536], [9.879, 11.166, 6.536], [3.861, 2.499, 6.536], [3.861, 8.277, 6.536], [9.359, 2.499, 6.536], [9.359, 8.277, 6.536], [2.764, 4.092, 7.462], [2.764, 9.87, 7.462], [8.262, 4.092, 7.462], [8.262, 9.87, 7.462], [10.976, 1.202, 7.462], [10.976, 6.981, 7.462], [5.479, 1.202, 7.462], [5.479, 6.981, 7.462], [1.924, 0.398, 7.88], [1.924, 6.176, 7.88], [7.422, 0.398, 7.88], [7.422, 6.176, 7.88], [0.821, 3.287, 7.88], [0.821, 9.066, 7.88], [6.318, 3.287, 7.88], [6.318, 9.066, 7.88], [4.673, 1.434, 9.427], [4.673, 7.212, 9.427], [10.171, 1.434, 9.427], [10.171, 7.212, 9.427], [3.571, 4.324, 9.427], [3.571, 10.102, 9.427], [9.068, 4.324, 9.427], [9.068, 10.102, 9.427], [0.0, 3.504, 9.801], [0.0, 9.282, 9.801], [5.497, 3.504, 9.801], [5.497, 9.282, 9.801], [2.747, 0.615, 9.801], [2.747, 6.393, 9.801], [8.244, 0.615, 9.801], [8.244, 6.393, 9.801], [1.629, 2.204, 10.639], [1.629, 7.982, 10.639], [7.126, 2.204, 10.639], [7.126, 7.982, 10.639], [1.12, 5.093, 10.639], [1.12, 10.871, 10.639], [6.617, 5.093, 10.639], [6.617, 10.871, 10.639], [11.0, 0.904, 11.494], [10.99, 6.684, 11.479], [5.499, 0.894, 11.459], [5.492, 6.682, 11.454], [2.752, 3.793, 11.438], [2.738, 9.564, 11.487], [8.251, 3.794, 11.482], [8.245, 9.573, 11.473], [4.664, 2.935, 11.793], [4.668, 8.751, 11.814], [10.189, 2.958, 11.821], [10.174, 8.751, 11.823], [3.573, 0.064, 11.82], [3.575, 5.842, 11.802], [9.064, 0.089, 11.818], [9.057, 5.847, 11.823], [1.997, 3.996, 13.427], [1.944, 9.832, 13.545], [7.446, 3.977, 13.507], [7.42, 9.847, 13.454], [0.818, 1.111, 13.556], [0.813, 6.931, 13.46], [6.248, 1.16, 13.515], [6.283, 6.901, 13.426], [2.753, 0.321, 13.729], [2.733, 6.073, 13.72], [8.211, 0.379, 13.727], [8.216, 6.142, 13.746], [11.045, 3.262, 13.725], [10.983, 9.03, 13.756], [5.497, 3.205, 13.685], [5.511, 8.976, 13.739], [4.41, 4.743, 14.57], [4.291, 10.523, 14.606], [9.892, 4.864, 14.528], [9.857, 10.642, 14.572], [3.902, 1.875, 14.635], [3.89, 7.648, 14.528], [9.362, 1.983, 14.522], [9.351, 7.715, 14.582], [2.813, 3.515, 15.489], [2.794, 9.125, 15.544], [8.43, 3.616, 15.52], [8.297, 9.35, 15.474], [-0.194, 0.753, 15.568], [-0.028, 6.43, 15.492], [5.391, 0.49, 15.538], [5.441, 6.385, 15.475], [2.02, 5.609, 15.791], [2.214, 11.525, 16.519], [7.399, 5.565, 15.78], [7.467, 11.519, 15.794], [0.777, 2.852, 15.794], [0.689, 8.531, 15.816], [6.032, 2.969, 16.604], [6.356, 8.439, 15.765], [9.78, 13.625, 17.798], [11.683, 15.084, 17.608], [11.263, 17.685, 17.95], [10.904, 20.22, 17.585], [10.312, 11.129, 17.82], [14.164, 14.229, 17.897], [13.58, 16.784, 17.601], [13.234, 19.194, 17.841], [12.762, 21.736, 17.781], [12.278, 12.642, 17.748], [16.047, 15.745, 17.662], [15.546, 18.22, 17.84], [15.127, 20.7, 17.826], [14.674, 11.683, 17.689], [18.492, 14.62, 17.768], [18.106, 17.23, 17.662], [17.457, 19.764, 17.642], [16.998, 22.201, 17.86], [16.516, 13.2, 17.798], [9.42, 16.171, 17.815], [8.995, 18.722, 17.784], [19.469, 21.164, 17.929], [18.967, 12.011, 17.583], [9.368, 12.24, 19.709], [11.32, 13.728, 19.679], [10.861, 16.207, 19.73], [10.359, 18.828, 19.742], [9.942, 21.252, 19.724], [13.714, 12.765, 19.742], [13.171, 15.308, 19.687], [12.778, 17.773, 19.75], [12.278, 20.326, 19.697], [11.788, 11.265, 19.744], [15.631, 14.301, 19.76], [15.112, 16.742, 19.654], [14.659, 19.301, 19.761], [14.206, 21.812, 19.739], [18.037, 13.215, 19.713], [17.528, 15.8, 19.697], [17.07, 18.253, 19.666], [16.599, 20.762, 19.733], [16.07, 11.79, 19.696], [8.9, 14.77, 19.719], [19.453, 17.287, 19.712], [18.937, 19.76, 19.719], [18.478, 22.307, 19.747], [8.954, 10.845, 21.655], [10.866, 12.353, 21.655], [10.388, 14.865, 21.655], [9.91, 17.377, 21.655], [9.432, 19.89, 21.655], [13.256, 11.348, 21.655], [12.778, 13.86, 21.655], [12.3, 16.372, 21.655], [11.822, 18.885, 21.655], [11.344, 21.397, 21.655], [15.168, 12.855, 21.655], [14.69, 15.368, 21.655], [14.212, 17.88, 21.655], [13.734, 20.392, 21.655], [17.558, 11.85, 21.655], [17.08, 14.363, 21.655], [16.602, 16.875, 21.655], [16.124, 19.387, 21.655], [15.646, 21.899, 21.655], [19.47, 13.358, 21.655], [18.992, 15.87, 21.655], [18.514, 18.382, 21.655], [18.036, 20.894, 21.655], [9.91, 13.525, 23.656], [11.822, 15.032, 23.656], [11.344, 17.545, 23.656], [10.866, 20.057, 23.656], [10.388, 11.013, 23.656], [14.212, 14.028, 23.656], [13.734, 16.54, 23.656], [13.256, 19.052, 23.656], [12.778, 21.564, 23.656], [12.3, 12.52, 23.656], [16.124, 15.535, 23.656], [15.646, 18.047, 23.656], [15.168, 20.56, 23.656], [14.69, 11.515, 23.656], [18.514, 14.53, 23.656], [18.036, 17.042, 23.656], [17.558, 19.555, 23.656], [17.08, 22.067, 23.656], [16.602, 13.023, 23.656], [9.432, 16.037, 23.656], [8.954, 18.55, 23.656], [19.47, 21.062, 23.656], [18.992, 12.018, 23.656]]}, "structure_relaxed_by_DFT": {"cell_angstrom": [[10.995, 0.0, 0.0], [0.0, 11.556, 0.0], [0.0, 0.0, 29.156]], "elements": ["O", "O", "O", "O", "O", "O", "O", "O", "In", "In", "In", "In", "In", "In", "In", "In", "O", "O", "O", "O", "O", "O", "O", "O", "In", "In", "In", "In", "In", "In", "In", "In", "O", "O", "O", "O", "O", "O", "O", "O", "O", "O", "O", "O", "O", "O", "O", "O", "In", "In", "In", "In", "In", "In", "In", "In", "O", "O", "O", "O", "O", "O", "O", "O", "In", "In", "In", "In", "In", "In", "In", "In", "O", "O", "O", "O", "O", "O", "O", "O", "O", "O", "O", "O", "O", "O", "O", "O", "In", "In", "In", "In", "In", "In", "In", "In", "O", "O", "O", "O", "O", "O", "O", "O", "In", "In", "In", "In", "In", "In", "In", "In", "O", "O", "O", "O", "O", "O", "O", "O", "Ni", "Ni", "Ni", "Ni", "Ni", "Ni", "Ni", "Ni", "Ni", "Ni", "Ni", "Ni", "Ni", "Ni", "Ni", "Ni", "Ni", "Ni", "Ni", "Ni", "Ni", "Ni", "Ni", "Ni", "Ni", "Ni", "Ni", "Ni", "Ni", "Ni", "Ni", "Ni", "Ni", "Ni", "Ni", "Ni", "Ni", "Ni", "Ni", "Ni", "Ni", "Ni", "Ni", "Ni", "Ni", "Ni", "Ni", "Ni", "Ni", "Ni", "Ni", "Ni", "Ni", "Ni", "Ni", "Ni", "Ni", "Ni", "Ni", "Ni", "Ni", "Ni", "Ni", "Ni", "Ni", "Ni", "Ni", "Ni", "Ni", "Ni", "Ni", "Ni", "Ni", "Ni", "Ni", "Ni", "Ni", "Ni", "Ni", "Ni", "Ni", "Ni", "Ni", "Ni", "Ni", "Ni", "Ni", "Ni", "Ni", "Ni", "Ni", "Ni"], "positions_angstrom": [[1.928, 4.714, 5.5], [1.928, 10.492, 5.5], [7.425, 4.714, 5.5], [7.425, 10.492, 5.5], [0.818, 1.825, 5.5], [0.818, 7.603, 5.5], [6.315, 1.825, 5.5], [6.315, 7.603, 5.5], [2.625, 0.891, 5.866], [2.625, 6.669, 5.866], [8.123, 0.891, 5.866], [8.123, 6.669, 5.866], [0.12, 3.78, 5.866], [0.12, 9.558, 5.866], [5.617, 3.78, 5.866], [5.617, 9.558, 5.866], [4.381, 5.388, 6.536], [4.381, 11.166, 6.536], [9.879, 5.388, 6.536], [9.879, 11.166, 6.536], [3.861, 2.499, 6.536], [3.861, 8.277, 6.536], [9.359, 2.499, 6.536], [9.359, 8.277, 6.536], [2.764, 4.092, 7.462], [2.764, 9.87, 7.462], [8.262, 4.092, 7.462], [8.262, 9.87, 7.462], [10.976, 1.202, 7.462], [10.976, 6.981, 7.462], [5.479, 1.202, 7.462], [5.479, 6.981, 7.462], [1.924, 0.398, 7.88], [1.924, 6.176, 7.88], [7.422, 0.398, 7.88], [7.422, 6.176, 7.88], [0.821, 3.287, 7.88], [0.821, 9.066, 7.88], [6.318, 3.287, 7.88], [6.318, 9.066, 7.88], [4.673, 1.434, 9.427], [4.673, 7.212, 9.427], [10.171, 1.434, 9.427], [10.171, 7.212, 9.427], [3.571, 4.324, 9.427], [3.571, 10.102, 9.427], [9.068, 4.324, 9.427], [9.068, 10.102, 9.427], [0.0, 3.504, 9.801], [0.0, 9.282, 9.801], [5.497, 3.504, 9.801], [5.497, 9.282, 9.801], [2.747, 0.615, 9.801], [2.747, 6.393, 9.801], [8.244, 0.615, 9.801], [8.244, 6.393, 9.801], [1.629, 2.204, 10.639], [1.629, 7.982, 10.639], [7.126, 2.204, 10.639], [7.126, 7.982, 10.639], [1.12, 5.093, 10.639], [1.12, 10.871, 10.639], [6.617, 5.093, 10.639], [6.617, 10.871, 10.639], [10.998, 0.904, 11.502], [10.993, 6.686, 11.487], [5.497, 0.899, 11.477], [5.488, 6.682, 11.458], [2.754, 3.795, 11.454], [2.74, 9.572, 11.497], [8.25, 3.792, 11.493], [8.252, 9.575, 11.477], [4.674, 2.954, 11.791], [4.669, 8.759, 11.796], [10.188, 2.965, 11.81], [10.183, 8.761, 11.812], [3.565, 0.084, 11.814], [3.569, 5.852, 11.795], [9.061, 0.099, 11.808], [9.06, 5.853, 11.802], [1.982, 4.024, 13.419], [1.944, 9.85, 13.515], [7.438, 3.997, 13.488], [7.429, 9.863, 13.426], [0.812, 1.123, 13.526], [0.82, 6.95, 13.44], [6.266, 1.187, 13.504], [6.299, 6.921, 13.396], [2.74, 0.335, 13.749], [2.735, 6.097, 13.732], [8.214, 0.374, 13.741], [8.224, 6.16, 13.732], [11.039, 3.262, 13.73], [11.0, 9.036, 13.763], [5.498, 3.229, 13.708], [5.527, 8.992, 13.723], [4.406, 4.787, 14.55], [4.321, 10.56, 14.544], [9.892, 4.878, 14.49], [9.868, 10.653, 14.551], [3.893, 1.915, 14.588], [3.897, 7.681, 14.498], [9.348, 1.99, 14.518], [9.369, 7.738, 14.548], [2.803, 3.54, 15.476], [2.834, 9.194, 15.514], [8.408, 3.642, 15.498], [8.297, 9.351, 15.464], [-0.169, 0.748, 15.548], [-0.034, 6.443, 15.476], [5.39, 0.546, 15.498], [5.46, 6.422, 15.458], [2.001, 5.647, 15.792], [2.187, 11.474, 16.332], [7.429, 5.618, 15.741], [7.432, 11.468, 15.806], [0.78, 2.836, 15.771], [0.762, 8.532, 15.817], [6.103, 2.887, 16.43], [6.348, 8.477, 15.726], [9.802, 13.622, 17.8], [11.748, 15.064, 17.638], [11.258, 17.658, 17.939], [10.883, 20.189, 17.603], [10.307, 11.118, 17.833], [14.167, 14.2, 17.87], [13.63, 16.727, 17.632], [13.236, 19.16, 17.786], [12.755, 21.728, 17.764], [12.295, 12.598, 17.729], [16.079, 15.678, 17.623], [15.583, 18.172, 17.858], [15.137, 20.657, 17.817], [14.674, 11.66, 17.651], [18.499, 14.596, 17.757], [18.07, 17.204, 17.676], [17.481, 19.736, 17.658], [17.011, 22.203, 17.795], [16.525, 13.182, 17.788], [9.428, 16.122, 17.822], [8.985, 18.673, 17.76], [19.501, 21.124, 17.93], [18.99, 12.015, 17.615], [9.387, 12.244, 19.717], [11.344, 13.704, 19.688], [10.882, 16.195, 19.742], [10.345, 18.812, 19.734], [9.95, 21.263, 19.747], [13.727, 12.735, 19.728], [13.21, 15.272, 19.696], [12.785, 17.75, 19.749], [12.285, 20.285, 19.693], [11.816, 11.238, 19.748], [15.638, 14.27, 19.76], [15.156, 16.72, 19.677], [14.65, 19.284, 19.741], [14.202, 21.795, 19.73], [18.043, 13.205, 19.72], [17.529, 15.765, 19.69], [17.072, 18.253, 19.695], [16.597, 20.774, 19.729], [16.088, 11.751, 19.683], [8.92, 14.761, 19.724], [19.454, 17.267, 19.724], [18.963, 19.739, 19.728], [18.488, 22.286, 19.743], [8.963, 10.839, 21.682], [10.876, 12.347, 21.682], [10.398, 14.859, 21.682], [9.919, 17.371, 21.682], [9.441, 19.884, 21.682], [13.266, 11.342, 21.682], [12.788, 13.854, 21.682], [12.31, 16.366, 21.682], [11.832, 18.879, 21.682], [11.354, 21.391, 21.682], [15.178, 12.849, 21.682], [14.7, 15.361, 21.682], [14.222, 17.874, 21.682], [13.744, 20.386, 21.682], [17.568, 11.844, 21.682], [17.09, 14.356, 21.682], [16.612, 16.869, 21.682], [16.134, 19.381, 21.682], [15.656, 21.893, 21.682], [19.48, 13.352, 21.682], [19.002, 15.864, 21.682], [18.524, 18.376, 21.682], [18.046, 20.888, 21.682], [9.92, 13.519, 23.684], [11.832, 15.026, 23.684], [11.354, 17.539, 23.684], [10.876, 20.051, 23.684], [10.398, 11.007, 23.684], [14.222, 14.022, 23.684], [13.744, 16.534, 23.684], [13.266, 19.046, 23.684], [12.788, 21.558, 23.684], [12.31, 12.514, 23.684], [16.134, 15.529, 23.684], [15.656, 18.041, 23.684], [15.178, 20.553, 23.684], [14.7, 11.509, 23.684], [18.524, 14.524, 23.684], [18.046, 17.036, 23.684], [17.568, 19.548, 23.684], [17.09, 22.061, 23.684], [16.612, 13.017, 23.684], [9.441, 16.031, 23.684], [8.963, 18.544, 23.684], [19.48, 21.056, 23.684], [19.002, 12.012, 23.684]]}, "notes_on_the_results": {"known_limit": "The work to part is the strained film's, while the metal's surface energy is the unstrained one. The contact angle, the cap on the work of adhesion and any interface energy therefore mix the two, and may be biased where the strain changes the film's area by over 5%, as it does in this cell. The size of that bias wasn't calculated. The size of a negative barrier is unsure. Such a value says only that this method finds no barrier, with r²SCAN+rVV10's Fermi level above even HSE06's bulk conduction edge. Electrons can then enter the ceramic and bend its bands over 1 to 3 nm, so the value depends on the depth at which it's read, which here is the middle of a thin slab. On TiO₂ and titanates, and less so on NaTaO₃ and WO₃, a negative value may come more from the line-up than from bending, as it depends on which atoms place the edge. Which atoms place the edge correctly wasn't established.", "warnings": ["The ceramic's top, from which the height is taken, is at its highest O, and 0.66 Å above the bare face's. Of the atoms in its outer 1 Å, 2 of 8 O have risen by 0.56 to 0.66 Å and 2 of 8 In have risen by 0.11 to 0.14 Å. The rest have kept their heights within 0.1 Å."]}, "run_times": ["search of a film's placings with PET-MAD (212 atoms): 317 s on 16 vCPUs (AMD EPYC).", "r²SCAN+rVV10 relaxation of a slab (212 atoms): 2,943 s on 60 vCPUs (Intel Xeon).", "r²SCAN+rVV10 relaxation of a slab, 4 runs (92 to 120 atoms): 188 to 1,193 s each on 16 vCPUs (AMD EPYC, Intel Xeon).", "r²SCAN+rVV10 levels of a slab (212 atoms): 274 s on 60 vCPUs (AMD EPYC)."]}